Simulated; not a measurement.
{"formula": "Sr2Pt(OH)8", "space_group": "P2_1/c", "property": "electronic permittivity and Born charges", "method": {"name": "HSE06 perturbation theory, with the ions held, on the structure from r²SCAN", "program": "dft", "known_error": "In our tests of HSE06 on 19 crystals without moments, the electronic permittivity was typically 2% from the measured one, and at worst 35% too low, but no tested crystal was molecular or hydrogen-bonded."}, "notes": ["The indices and the reflectance, at normal incidence, hold well below the gap and above the vibrations, and the polarisability is by Clausius and Mossotti's relation. A single permittivity is a mean over directions, and the single index and the reflectance follow from the mean electronic permittivity. The principal indices are listed lowest first, and the birefringence is their spread.", "Tensors have x along a and y in the plane of a and b, and a Born tensor is that of the atom at its site's listed position, with a row for each direction of the field. An element's sites are numbered in the structure's order.", "The structure's stability wasn't tested in HSE06.", "The values leave out spin–orbit coupling.", "The remaining notes are on the crystal's structure and ground state.", "In our tests on compounds of Rh, Ir, Pd, Pt or Au with oxygen or a halogen, the gap in r²SCAN was typically 30 to 50% narrower than HSE06's, which may itself be too wide."], "values": {"electronic_permittivity": 3.01, "refractive_index": 1.73, "principal_refractive_indices": [1.719, 1.738, 1.747], "birefringence": 0.028, "reflectance_below_the_gap": 0.072, "electronic_polarisability_Å3_per_formula_unit": 17.3, "electronic_permittivity_tensor": [[3.05, 0, 0.02], [0, 3.02, 0], [0.02, 0, 2.96]], "born_charges_e": [{"site": "Sr", "mean": 2.5, "tensor": [[2.49, 0.13, -0.02], [0.21, 2.38, -0.1], [-0.03, -0.06, 2.64]]}, {"site": "Pt", "mean": 2.59, "tensor": [[2.81, 0.09, -0.27], [-0.11, 2.63, -0.01], [-0.11, 0.18, 2.34]]}, {"site": "O1", "mean": -1.33, "tensor": [[-0.96, -0.1, 0.15], [0.03, -1.89, 0.47], [0.01, 0.42, -1.12]]}, {"site": "O2", "mean": -1.53, "tensor": [[-1.68, -0.45, 0.32], [-0.37, -1.45, 0.14], [0.32, 0.2, -1.47]]}, {"site": "O3", "mean": -1.24, "tensor": [[-1.66, -0.08, -0.51], [-0.04, -0.87, -0.2], [-0.51, -0.24, -1.2]]}, {"site": "O4", "mean": -1.64, "tensor": [[-1.66, -0.35, -0.27], [-0.17, -1.67, 0.06], [-0.16, 0.13, -1.58]]}, {"site": "H1", "mean": 0.49, "tensor": [[0.47, 0.21, 0.16], [0.37, 0.4, 0.28], [0.27, 0.2, 0.6]]}, {"site": "H2", "mean": 0.67, "tensor": [[0.75, 0.59, 0.43], [0.47, 0.98, 0.39], [0.24, 0.18, 0.28]]}, {"site": "H3", "mean": 0.38, "tensor": [[0.32, -0.09, 0.02], [-0.08, 0.33, 0.01], [0.01, -0.03, 0.48]]}, {"site": "H4", "mean": 0.41, "tensor": [[0.54, 0.17, -0.14], [0.13, 0.48, -0.03], [-0.08, 0.04, 0.2]]}]}, "structure": {"cell": {"a": 5.973, "b": 11.013, "c": 5.987, "beta": 113.07}, "sites": [["Sr", "4e", 0.2726, 0.1277, 0.6049], ["Pt", "2a", 0, 0, 0], ["O", "4e", 0.0173, 0.1691, 0.8747], ["O", "4e", 0.118, 0.5616, 0.2478], ["O", "4e", 0.3471, 0.0263, 0.2354], ["O", "4e", 0.4423, 0.7298, 0.4725], ["H", "4e", 0.1471, 0.6924, 0.734], ["H", "4e", 0.2398, 0.6253, 0.3354], ["H", "4e", 0.3643, 0.7396, 0.0751], ["H", "4e", 0.4106, 0.0872, 0.1586]], "relaxed_in": "r²SCAN", "starting_structure": "a calculated one from the Materials Project"}, "ground_state": {"method": "r²SCAN", "program": "dft", "energy_above_hull_meV_per_atom": 0, "magnetic_order": "none"}, "run_times": {"this_property": ["HSE06 single point (38 atoms, 8 k-points): 21 s on 16 vCPUs (Intel Xeon).", "HSE06 DFPT permittivity and Born charges with their ground state (38 atoms, 8 k-points, further k-points of its own for the field's response): 1.9 min on 16 vCPUs (Intel Xeon).", "Together these used 37 vCPU-minutes."]}}